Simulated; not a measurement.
{"formula": "Ag2SnCl6", "space_group": "R-3", "property": "band gap", "method": {"name": "HSE06, without phonons or spin–orbit coupling, but for the values that name the coupling", "program": "dft", "known_error": "In our tests on 80 compounds of Cu or Ag, HSE06 missed the measured gap by 0.35 eV on average, and was usually too narrow."}, "notes": ["The change that spin–orbit coupling makes to the gap is from HSE06 made self-consistent with it.", "Coordinates of k are in the reciprocal axes of the conventional cell."], "caution": "The crystal's structure or ground state is in some doubt; see the notes after the results.", "values": {"band_gap_eV": 3.23, "gap_type": "indirect", "valence_top_at": "zone-boundary point k = (0, 0, 1.5)", "conduction_bottom_at": "Γ", "least_direct_gap_eV": 3.3, "least_direct_gap_at": "Γ", "band_gap_with_spin_orbit_eV": 3.2, "least_direct_gap_with_spin_orbit_eV": 3.26}, "structure": {"cell": {"a": 6.639, "c": 16.942}, "sites": [["Ag", "6c", 0, 0, 0.3036], ["Sn", "3a", 0, 0, 0], ["Cl", "18f", 0.0326, 0.3176, 0.0835]], "relaxed_in": "r²SCAN+rVV10", "starting_structure": "a calculated one, made by putting other elements into a structure from the Materials Project or the Crystallography Open Database and relaxing it with the learned potential PET-OMat"}, "ground_state": {"method": "r²SCAN+rVV10", "program": "dft", "energy_above_hull_meV_per_atom": 0, "band_gap_eV": 2.21, "band_gap_with_spin_orbit_eV": 2.17, "magnetic_order": "none"}, "notes_on_the_results": {"notes": ["The remaining notes are on the crystal's structure and ground state.", "The crystal's relaxation moved far from the starting structure."]}, "run_times": {"this_property": ["HSE06 single point with band energies, 2 runs (9 atoms): 7 s (16 k-points, bands at 1 k-point) and 13 s (50 k-points, bands at 4 k-points) on 16 vCPUs (AMD EPYC).", "HSE06+SOC single point with band energies (9 atoms, 16 k-points, bands at 1 k-point): 58 s on 16 vCPUs (AMD EPYC).", "Together these used 21 vCPU-minutes."]}}